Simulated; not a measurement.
{"formula": "RbPSe6", "space_group": "Pca2_1", "property": "effective masses", "method": {"name": "r²SCAN+rVV10 without spin–orbit coupling or phonons, as the bare bands' conductivity masses, averaged over each edge's carriers at 300 K", "program": "The DFT code and BoltzTraP2 26.3.1", "known_error": "In our tests against HSE06 with spin–orbit coupling, r²SCAN's mean masses were 8% off for the electrons of 12 semiconductors and 13% off for the holes of nine, which were mostly too light."}, "notes": ["A carrier's mass is the harmonic mean over directions.", "The distance to the next band is the least at one k-point, among the states within 0.1 eV of the edge.", "Coordinates of k are in the reciprocal axes of the conventional cell.", "The remaining notes are on the crystal's structure and ground state.", "The gap in r²SCAN+rVV10 is typically 20 to 30% too narrow, by our tests."], "caution": "Some of these results are doubtful; see the notes after them.", "values": {"electron_mass_mₑ": 2.9, "electron_masses_by_direction_mₑ": {"along b": 2.2, "along a": 3.2, "along c": 3.8}, "electron_density_of_states_mass_mₑ": 6.9, "effective_density_of_conduction_states_at_300_K_per_cm3": 4.6e+20, "conduction_bottom_at": "zone-boundary point k = (0.5, 0, 0)", "distance_to_the_next_conduction_band_eV": 0.0, "hole_mass_mₑ": 2.9, "hole_masses_by_direction_mₑ": {"along b": 1.4, "along a": 6.1, "along c": 7.6}, "hole_density_of_states_mass_mₑ": 7.0, "effective_density_of_valence_states_at_300_K_per_cm3": 4.6e+20, "valence_top_at": "near k = (0.5, 0.09, 0.27)", "distance_to_the_next_valence_band_eV": 0.0}, "structure": {"cell": {"a": 11.792, "b": 6.852, "c": 11.414}, "sites": [["Rb", "4a", 0.1317, 0.185, 0], ["P", "4a", 0.1659, 0.7714, 0.3091], ["Se", "4a", 0.0833, 0.6735, 0.1348], ["Se", "4a", 0.1051, 0.2559, 0.6889], ["Se", "4a", 0.1246, 0.0749, 0.3384], ["Se", "4a", 0.1297, 0.9327, 0.6098], ["Se", "4a", 0.1354, 0.5629, 0.4477], ["Se", "4a", 0.1456, 0.7352, 0.7798]], "relaxed_in": "r²SCAN+rVV10", "starting_structure": "a measured one from the Crystallography Open Database"}, "ground_state": {"method": "r²SCAN+rVV10", "program": "dft", "energy_above_hull_meV_per_atom": 0, "magnetic_order": "none"}, "notes_on_the_results": {"notes": ["Two bands meet at the conduction bottom, to within 5 meV.", "HSE06 puts the conduction bottom near k = (0.35, 0.13, 0.04), so the electrons' masses may differ from these.", "HSE06 puts the valence top at Γ, so the holes' masses may differ from these."]}, "run_times": {"this_property": ["r²SCAN+rVV10 single point with band energies, 7 runs (32 atoms, 12 k-points): from 12 s (bands at 2 k-points) to 6.6 min (bands at 320 k-points) on 16 vCPUs (AMD EPYC), summing to 22 min.", "BoltzTraP2, band interpolation and Boltzmann transport (32 atoms, 20 bands, 603 irreducible k-points): 7 s on 4 vCPUs (AMD EPYC).", "Together these used 5.8 vCPU-hours."]}}